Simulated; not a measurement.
{"formula": "Zr3Ni4As4", "space_group": "I-42m", "property": "band gap", "method": {"name": "HSE06, without phonons or spin–orbit coupling, but for the values that name the coupling", "program": "dft", "known_error": "In our tests on eight compounds of Cr, Fe, Co or Ni without moments, HSE06's gap was always wider than the measured one, by 0.5 to 2.3 eV, about as much as it lay above plain r²SCAN's."}, "notes": ["HSE06's band edges were sought on its k-mesh, at points where the ground state's bands lie at or near their edges, and where its own levels pointed to a narrower gap. So a place that symmetry doesn't fix is usually taken from those bands, and is only rough.", "Coordinates of k are in the reciprocal axes of the conventional cell."], "caution": "The crystal's structure or ground state is in some doubt; see the notes after the results.", "values": {"band_gap_eV": 0.86, "gap_type": "indirect", "valence_top_at": "Γ", "conduction_bottom_at": "zone-boundary point k = (0, 0, 1)", "least_direct_gap_eV": 1.23, "least_direct_gap_at": "near k = (0.07, 0.07, 0)", "band_gap_with_spin_orbit_eV": 0.83}, "structure": {"cell": {"a": 5.784, "c": 11.452}, "sites": [["Zr", "2a", 0, 0, 0], ["Zr", "4d", 0, 0.5, 0.25], ["Ni", "8i", 0.2493, 0.2493, 0.3751], ["As", "4c", 0, 0.5, 0], ["As", "4e", 0, 0, 0.2567]], "relaxed_in": "r²SCAN", "starting_structure": "a calculated one from the Open Quantum Materials Database"}, "ground_state": {"method": "r²SCAN", "program": "dft", "energy_above_hull_meV_per_atom": 73, "band_gap_eV": 0.68, "magnetic_order": "none"}, "notes_on_the_results": {"notes": ["The gap with spin–orbit coupling is HSE06's, less the 0.03 eV that the coupling takes from the gap in r²SCAN on this structure.", "The remaining notes are on the crystal's structure and ground state.", "Another structure of this formula, one from OQMD in space group Pm, lies 33 meV per atom below the crystal."]}, "run_times": {"this_property": ["HSE06 single point with band energies (11 atoms, 75 k-points, bands at 8 k-points): 33 s on 16 vCPUs (AMD EPYC).", "r²SCAN+SOC single point with band energies (11 atoms, 75 k-points, with a search for the band edges over many further k-points): 36 s on 16 vCPUs (AMD EPYC).", "Together these used 18 vCPU-minutes.", "Of these, the runs added for a study of the band edges with spin–orbit coupling (methods run: r²SCAN+SOC) used 9.6 vCPU-minutes.", "A calculation may also rest on runs that weren't added for it."]}}